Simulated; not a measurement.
{"formula": "BiGaTe", "space_group": "Pm", "property": "Bader charges", "method": {"name": "r²SCAN+rVV10, with Bader's analysis of the density", "program": "our DFT code", "known_error": "In our tests on over 100 crystals, our DFT code's and VASP's mean charges of an element differed by 0.01 e in the median, and by about 0.3 e at most, in perchlorates, where our DFT code's match a calculation with all the electrons."}, "notes": ["A Bader charge is not an oxidation state: in a salt it's usually smaller, and in an alloy it also counts how the atoms share the space.", "Our own script averages the atoms' charges, and gives any maximum of the density on a bond between two like atoms of a non-metal or metalloid to those atoms.", "The values leave out spin–orbit coupling.", "The remaining notes are on the crystal's structure and ground state.", "The ground state's two gaps alone don't show whether spin–orbit coupling has inverted the bands.", "Without spin–orbit coupling, the gap in r²SCAN+rVV10 of a compound of Pb, Bi or Po can be far wider than the real one, as it is in PbTe and Bi₂Te₃.", "With spin–orbit coupling a gap in r²SCAN+rVV10 is usually too narrow, unless the bands are inverted, so it needn't be nearer the real one than the gap without."], "values": {"mean_charges_e": {"Bi": 0.04, "Ga": 0.5, "Te": -0.53}, "mean_basin_volumes_Å3": {"Bi": 42.9, "Ga": 20.2, "Te": 41.1}}, "structure": {"cell": {"a": 6.856, "b": 4.163, "c": 7.632, "beta": 106.73}, "sites": [["Bi", "1a", 0, 0, 0], ["Bi", "1b", 0.3189, 0.5, 0.0157], ["Ga", "1a", 0.0438, 0, 0.3646], ["Ga", "1b", 0.5022, 0.5, 0.3856], ["Te", "1a", 0.4261, 0, 0.5795], ["Te", "1b", 0.9066, 0.5, 0.5156]], "relaxed_in": "r²SCAN+rVV10", "starting_structure": "a calculated one from the Alexandria database"}, "ground_state": {"method": "r²SCAN+rVV10", "program": "our DFT code", "energy_above_hull_meV_per_atom": 50, "magnetic_order": "none"}, "run_times": {"this_property": ["Our DFT code, r²SCAN+rVV10 single point with Bader charges (6 atoms, 200 k-points): 31 s on 4 vCPUs (AMD EPYC)."]}}